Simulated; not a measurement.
{"formula": "AgCo(SeO4)2", "space_group": "C2/m", "property": "electric field gradients and quadrupole couplings", "method": {"name": "r²SCAN+U (U = 2.3 eV on Co)", "program": "dft", "known_error": "In our tests on 74 crystals, none a known magnet or with a U, 83 quadrupole couplings lay typically 10% from the measured ones, but small ones can be far off, and in four salts with nearly degenerate d orbitals Fe's Mössbauer splittings were mostly 1.6 to 3 times too large."}, "notes": ["The gradients are for atoms at rest. Vzz is the tensor's principal value of largest size. A coupling is the size of eQVzz/h, for the isotope's tabulated quadrupole moment Q (Stone, IAEA, INDC(NDS)-0833, 2021). A site's number counts its element's sites in the structure's order.", "The gradients are those of the magnetic state, whose order, uneven filling of the orbitals or slight distortion can give a site a gradient or an asymmetry that the structure's symmetry forbids. Where it makes a site's atoms differ, the largest is given. An NQR line leaves out the hyperfine field of that order, which would split it.", "The remaining notes are on the crystal's structure and ground state.", "r²SCAN+U can choose the wrong magnetic order, or give one to a crystal that really has none."], "caution": "The crystal's structure or ground state is in some doubt; see the notes after the results.", "values": {"sites": {"Ag": {"Vzz_1e21_V_per_m2": 12.9, "asymmetry": 0.28}, "Co": {"Vzz_1e21_V_per_m2": -8.75, "asymmetry": 0.19, "Vzz_axis": "at 83° to its shortest bond (to O)", "isotope": "59Co", "quadrupole_coupling_size_MHz": 88.8, "highest_NQR_line_MHz": 19.0}, "Se": {"Vzz_1e21_V_per_m2": -0.47, "asymmetry": 0.22}, "O1": {"Vzz_1e21_V_per_m2": 18.2, "asymmetry": 0.25, "isotope": "17O", "quadrupole_coupling_size_MHz": 11.3, "highest_NQR_line_MHz": 3.34}, "O2": {"Vzz_1e21_V_per_m2": 17.6, "asymmetry": 0.57, "isotope": "17O", "quadrupole_coupling_size_MHz": 10.9, "highest_NQR_line_MHz": 3.08}, "O3": {"Vzz_1e21_V_per_m2": 17.1, "asymmetry": 0.34, "isotope": "17O", "quadrupole_coupling_size_MHz": 10.6, "highest_NQR_line_MHz": 3.11}}}, "structure": {"cell": {"a": 8.235, "b": 5.525, "c": 7.002, "beta": 92.13}, "sites": [["Ag", "2a", 0, 0, 0], ["Co", "2c", 0, 0, 0.5], ["Se", "4i", 0.3514, 0, 0.2698], ["O", "4i", 0.2392, 0, 0.4572], ["O", "4i", 0.2542, 0, 0.0595], ["O", "8j", 0.0306, 0.2556, 0.7232]], "relaxed_in": "r²SCAN+U (U = 2.3 eV on Co)", "starting_structure": "a calculated one, made by putting other elements into a structure from the Materials Project or the Crystallography Open Database and relaxing it with the learned potential PET-OMat"}, "ground_state": {"method": "r²SCAN+U", "program": "dft", "energy_above_hull_meV_per_atom": 4, "magnetic_order": "antiferromagnetic"}, "notes_on_the_results": {"notes": ["By Löwdin's projections, Co's d orbitals hold 7.15 electrons, and dxy + dx²−y² − (dxz + dyz)/2 − dz² is −0.38, with z along the axis of Vzz. These counts move charge from anions to cations, so they compare only between sites with like neighbours, and to about 0.03 electron. A positive imbalance makes Vzz more positive, but uneven p orbitals, which aren't counted, often outweigh it.", "The remaining notes are on the crystal's structure and ground state.", "The electrons with a U may settle in several states, and this is the lowest that a search found in this cell.", "The crystal has moments on Ag, which has no U, and in our tests on such compounds the gap in r²SCAN+U was typically a third of HSE06's."]}, "run_times": {"this_property": ["r²SCAN+U single point with electric field gradients (24 atoms, 120 k-points, spin-polarised): 45 s on 16 vCPUs (AMD EPYC).", "r²SCAN+U single point (24 atoms, 120 k-points, spin-polarised): 1.9 min on 16 vCPUs (Intel Xeon).", "Together these used 42 vCPU-minutes."]}}